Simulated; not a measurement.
{"formula": "La3Nb2N5Se2", "space_group": "I4/mmm", "property": "spin–orbit splittings at the band edges", "method": {"name": "r²SCAN with spin–orbit coupling", "program": "dft", "known_error": "In our tests on 11 semiconductors with no atom heavier than tellurium, r²SCAN's split-off energies were typically 5% under the measured ones (in Carrier and Wei, arXiv:cond-mat/0403409), while its gaps are usually too narrow, and its spin splittings have had only one test against measurement (Sakano et al., arXiv:1205.3005)."}, "notes": ["The bands, and so the gap, were made self-consistent with spin–orbit coupling, with no atom moved."], "caution": "The crystal's structure or ground state is in some doubt; see the notes after the results.", "structure": {"cell": {"a": 4.118, "c": 24.051}, "sites": [["La", "2a", 0, 0, 0], ["La", "4e", 0, 0, 0.1608], ["Nb", "4e", 0, 0, 0.419], ["N", "2b", 0, 0, 0.5], ["N", "8g", 0, 0.5, 0.0891], ["Se", "4e", 0, 0, 0.2979]], "relaxed_in": "r²SCAN", "starting_structure": "a calculated one from the Alexandria database"}, "values": {"r²SCAN_gap_without_the_coupling_eV": 0.1, "r²SCAN_gap_with_the_coupling_eV": 0.0}, "ground_state": {"method": "r²SCAN", "program": "dft", "energy_above_hull_meV_per_atom": 0, "magnetic_order": "none"}, "notes_on_the_results": {"notes": ["With the coupling any gap is under 0.05 eV in this functional, so there are no band edges to tell of.", "HSE06 with the coupling keeps a gap, of 0.33 eV.", "The remaining notes are on the crystal's structure and ground state.", "In r²SCAN, a gap as narrow as this crystal's is often half the real one, or less."]}, "run_times": {"this_property": ["r²SCAN+SOC single point with band energies (12 atoms, 128 k-points, with a search for the band edges over many further k-points): 20 s on 16 vCPUs (AMD EPYC)."]}}